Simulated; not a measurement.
{"title": "Selective deposition: the packing of a layer of Si(nPr)(OMe)₃ [trimethoxy(propyl)silane] on bare Cu(111)", "series": [{"series": "Selective deposition: a layer of Si(nPr)(OMe)₃ [trimethoxy(propyl)silane] on each surface", "what_changes": "the surface"}, {"series": "Selective deposition: a layer of each inhibitor on bare Cu(111)", "what_changes": "the inhibitor"}], "layer": "a layer of SiC₆H₁₅O₃ from Si(nPr)(OMe)₃, held by C–Cu and O–Cu bonds", "equation": "Si(nPr)(OMe)₃ → SiC₆H₁₅O₃* + ½ H₂", "notation": "A star marks what is bound to the surface.", "method": {"slab": "The slab was cut from the bulk crystal, with 4 atomic layers. The lowest 2 are held at the bulk's places. Its pattern was then repeated in a wider cell. For this record DFT relaxed all but the 54 held atoms of the slab's 108 (Cu₁₀₈), in a periodic cell of 13.08 by 13.08 Å at 120° (1.48 nm²) that is 27.5 Å high.", "dft": "Plane-wave PAW DFT, with a cutoff of 540 eV (around which the plane waves fade out), a 2×2 mesh of k-points shifted from Γ by 0.5 and 0.5 of a step, Gaussian smearing of 0.2 eV and a dipole correction. Each gas is one molecule in a box, at the same cutoff. Structures were converged on r²SCAN+rVV10's own forces, nearly always to 0.04 eV/Å, and to 0.1 unless a doubt says otherwise, by our optimiser, in which a learned potential only chooses the next point. Each energy is then a single point with a search for lower electronic states, magnetic ones included. The values in optB88-vdW, rev-vdW-DF2 and RPBE are such single points on r²SCAN+rVV10's structures, and not those methods' own minima or saddles. RPBE has no dispersion term, so can put a state that dispersion binds, as it does a large adsorbed molecule, far too high.", "form": "Its form is the product of a first reaction on the clean face: scission of one of its C–H bonds. Our rule on r²SCAN+rVV10's rates picked it as the likeliest to last, of the forms that were calculated. The hydrogen that it leaves on the face is taken to go as H₂, with no barrier calculated. The fragment may well go on to lose more, which this layer leaves out.", "search": "Molecules were added one at a time, from 405 starts in all, which the potential PET-MAD (PET-MAD-S 1.6, learned from r²SCAN without spin), with D3(BJ) added, relaxed and ranked. The molecules could change their sites, and evenly spaced starts were tried too. The best were also annealed from 450 K with a second learned potential. At each listed coverage DFT took a few steps from the best few of each search, and relaxed the lowest. A lower packing may exist."}, "known_errors": ["This method's transition states missed our check against measurements: r²SCAN+rVV10 put 18 of 19, mostly of small molecules on silicon and metals, lower against the gas than experiments do, and was off by 0.38 eV on average (76% of their mean size, or 3.7 decades in a rate at 250 °C), and rev-vdW-DF2 by 0.30 eV (59%). A second check judged r²SCAN+rVV10's mean errors by pass marks that we fixed beforehand. Its measurements are mostly of small molecules, and its desorptions mostly of weakly bound ones, near 200 K. The 55 free-energy barriers to desorption from metals were 22% off, mostly too high, which passes, but is no better than guessing one value for all (rev-vdW-DF2 was 30% off, mostly too low, and misses). Without Au and Ag r²SCAN+rVV10's error is 32%, which would miss. The 31 on bare oxides and graphite were 18% off, which passes (rev-vdW-DF2 was 29% off, and misses). The 20 prefactors of desorption were 1.5 decades off, mostly too high, which only just passes, but is no better than guessing one value for all. The 16 free-energy barriers to a first reaction on metals were 26% off, mostly too low, which misses (rev-vdW-DF2 was 26% off, mostly too low, and misses). The 14 free-energy barriers to a layer's decomposition on metals were 51% off, mostly too high, which misses, and is no better than guessing one value for all (rev-vdW-DF2 was 50% off, and misses). The worst was four times too high, in a perfect layer that left its fragments no free site, and 3 more layers gave no value. The 10 chances that a precursor reacts at a collision were 4.2 decades off, too high in 8, which misses, and is no better than guessing one value for all (rev-vdW-DF2 was 4.0 decades off, too high in 8, and misses). About half of those references are our estimates from the dose that saturates a face, whereas the calculation is for its best site. The 12 chances that H₂ or CH₄ reacts at a collision with a metal were 1.6 decades off, too high in 12, which passes (rev-vdW-DF2 was 1.0 decades off, too high in 10, and passes). The 43 full layers' densities were 27% off, which misses. On metals the outcome was right for 42 of 43 molecules that react on heating, and 18 of 27 that leave whole, which misses. Another 5 of its slowest cases hadn't ended. No rate was checked for a precursor of Mo, Ru or Hf, on a native oxide, or for any precursor on a layer.", "Of 30 random early layers that were searched again, twice as hard and from another seed, 28 (nine on conductors) were compared in r²SCAN+rVV10, as the other two had since been given another form. The full layer's count changed in 10 (36%), by one molecule in seven and by two in three, so its density is rough. At the same coverage the mean energy of adding moved by 0.05 eV on average (4% of its mean size), either way. The first molecule's moved by over 0.1 eV in five, and by 0.69 eV (32%) at most.", "Every molecule takes one form, that of the first on the clean face, and counts only if it lies about as close to the face as that. Later reactions, such as further bonds to the face or cross-links, are left out, as are the barriers to adding each molecule. The cell holds a whole number of molecules, so the density comes in steps of 0.67 per nm². A real layer has disorder and gaps that so small a cell can't show.", "Energies are electronic ones, extrapolated to no smearing, with no zero-point, thermal or entropy terms and no spin–orbit coupling. They hold for this slab and coverage, and the slab's size wasn't varied for this case.", "These are calculated steps on ideal slabs, and no forecast of whether or where a film grows, even where the methods agree. A rule that we built on such steps called 22 of 50 published cases of selective deposition rightly (44%), where always saying “no selectivity” gets 25."], "coverages": {"about": "An energy of adding is the equation's, for each molecule that was added since the row before, and is negative where that is favourable. Heights are those of each molecule's top atom above the clean face's four highest heavy atoms. The hidden share and the widest opening (a circle's diameter) are of the molecules' van der Waals spheres, seen from straight above. The spacing is the mean distance to the nearest molecule's foot. Charges are Bader's, for each molecule's largest fragment. All but the energies are r²SCAN+rVV10's.", "in_order": [{"molecules": 0, "per_nm2": 0.0, "dipole_e_Å": 0.01, "work_function_eV": 4.94}, {"molecules": 1, "per_nm2": 0.7, "energy_of_adding_eV": {"r²SCAN+rVV10": -0.35, "rev-vdW-DF2": 0.07, "optB88-vdW": -0.09, "RPBE": 2.03}, "bonds_to_the_face": {"C–Cu": {"for_each_molecule": 1.0, "mean_Å": 2.03}, "O–Cu": {"for_each_molecule": 2.0, "mean_Å": 2.19}}, "heights_Å": [6.3], "spacing_Å": 13.1, "hidden_share": 0.35, "widest_opening_Å": 6.9, "charge_e": -0.37, "dipole_e_Å": 0.9, "work_function_eV": 3.87}, {"molecules": 2, "per_nm2": 1.3, "bonds_to_the_face": {"C–Cu": {"for_each_molecule": 1.0, "mean_Å": 2.04}, "O–Cu": {"for_each_molecule": 0.5, "mean_Å": 2.23}}, "heights_Å": [6.1, 6.3], "spacing_Å": 5.8, "hidden_share": 0.65, "widest_opening_Å": 4.4, "charge_e": -0.42, "dipole_e_Å": 1.27, "work_function_eV": 3.41}, {"molecules": 3, "per_nm2": 2.0, "is": "the full layer", "bonds_to_the_face": {"C–Cu": {"for_each_molecule": 1.0, "mean_Å": 2.05}}, "heights_Å": [6.0, 6.3, 6.3], "spacing_Å": 5.1, "hidden_share": 0.94, "widest_opening_Å": 1.5, "charge_e": -0.44, "dipole_e_Å": 1.42, "work_function_eV": 3.24}, {"molecules": 4, "per_nm2": 2.7, "is": "one more than the full layer", "bonds_to_the_face": {"C–Cu": {"for_each_molecule": 1.2, "mean_Å": 2.12}, "O–Cu": {"for_each_molecule": 0.5, "mean_Å": 2.19}}, "heights_Å": [6.1, 6.1, 6.1, 6.5], "spacing_Å": 5.2, "hidden_share": 1.0, "widest_opening_Å": 0.3, "charge_e": -0.42, "dipole_e_Å": 1.69, "work_function_eV": 2.9}]}, "full_layer": {"criterion": "By our own criterion the layer is full once further molecules would each gain over 0.5 eV less than the first, on average. That is the least limit that we use.", "molecules": 3, "per_nm2": 2.0, "count_by_each_method_among_the_listed_coverages": {"r²SCAN+rVV10": 3, "rev-vdW-DF2": 3, "optB88-vdW": 3, "RPBE": 2}}, "values": [{"quantity": "the energy of adding the first molecule", "eV": {"r²SCAN+rVV10": -0.35, "rev-vdW-DF2": 0.07, "optB88-vdW": -0.09, "RPBE": 2.03}, "agreement": "The slab's 3 methods with dispersion disagree on the sign, and span 0.42 eV, or 120% of r²SCAN+rVV10's value. RPBE, without dispersion, has the opposite sign to r²SCAN+rVV10."}, {"quantity": "the mean energy of adding a molecule, up to the full layer", "eV": {"r²SCAN+rVV10": -0.24, "rev-vdW-DF2": 0.12, "optB88-vdW": -0.12, "RPBE": 2.33}, "agreement": "The slab's 3 methods with dispersion disagree on the sign, and span 0.36 eV, or 150% of r²SCAN+rVV10's value. RPBE, without dispersion, has the opposite sign to r²SCAN+rVV10."}], "notes": ["On a 3×3 mesh of k-points, r²SCAN+rVV10 moves the first molecule's energy by -0.02 eV (5%).", "On a 3×3 mesh of k-points, r²SCAN+rVV10 moves the full layer's mean energy by -0.02 eV (10%)."], "structure": {"about": "The full layer as r²SCAN+rVV10 relaxed it, in Å, without the hydrogens on carbon. The vacuum lies along +z.", "cell_in_the_plane": [[13.08, 0.0], [-6.54, 11.33]], "molecules": ["Si 2.39 3.81 15.13; C 3.96 0.98 16.32; C 3.22 1.11 14.98; C 3.37 2.50 14.34; C 3.76 4.36 17.37; O 2.53 4.00 16.77; C 2.34 6.50 15.01; O 2.86 5.28 14.48; C -0.21 4.34 15.63; O 0.77 3.58 14.93", "Si 8.08 1.07 15.00; C 6.60 -1.67 16.37; C 6.41 -1.28 14.91; C 7.58 -0.52 14.28; C 9.04 0.49 17.46; O 8.15 1.24 16.64; C 10.46 2.33 15.02; O 9.63 1.32 14.45; C 7.04 3.59 15.25; O 7.11 2.33 14.56", "Si -5.19 8.73 15.04; C -2.85 6.95 16.38; C -2.83 7.23 14.87; C -3.50 8.54 14.42; C -4.90 9.72 17.54; O -5.49 8.77 16.66; C -6.91 10.88 15.08; O -5.88 10.13 14.44; C -7.31 7.09 15.15; O -6.05 7.40 14.56"], "atoms_of_the_face_that_they_are_bonded_to": "Cu 2.91 2.51 12.35; Cu -3.63 8.76 12.38; Cu 7.28 -0.06 12.31"}, "notes_on_the_results": {"doubts": ["By r²SCAN+rVV10 this form wouldn't be taken up in 100 s at 100 Pa and then stay for a second, between 100 and 300 °C, so the layer may not form.", "At 200 °C, with the inhibitor at 100 Pa and what it gives off at 0.1 Pa, this layer's free energy is about 1.4 eV a cell above that of the clean face, by r²SCAN+rVV10 and a lone molecule's thermal terms. So it would fill only with more of the inhibitor, or less of that gas."]}, "run_times": ["search for a layer's packing with the learned potential PET-MAD and D3(BJ), 4 runs (133 to 208 atoms): 296 to 1,179 s each on 32 vCPUs (AMD EPYC, Intel Xeon).", "r²SCAN+rVV10 relaxation, with the learned potential PET-MAD choosing the steps, 3 runs (108 to 158 atoms): 101 to 619 s each on 16 vCPUs (AMD EPYC, Intel Xeon).", "r²SCAN+rVV10 single point, with a search for lower electronic states, 7 runs (108 to 208 atoms): 1,101 to 2,419 s each on 16 vCPUs (AMD EPYC, Intel Xeon).", "anneals by molecular dynamics, and relaxations with a learned potential, and not DFT, 4 runs (133 to 208 atoms): 164 to 182 s each on one shared H100.", "r²SCAN+rVV10 start of a relaxation, with the learned potential PET-MAD choosing the steps, 20 runs (133 to 208 atoms): 159 to 714 s each on 16 vCPUs (AMD EPYC, Intel Xeon).", "r²SCAN+rVV10 relaxation of a molecule in the DFT code, with the learned potential PET-MAD choosing the steps, 2 runs (2 to 26 atoms): 11 to 137 s each on 8 vCPUs (AMD EPYC, Intel Xeon).", "r²SCAN+rVV10 single point of a molecule in the DFT code, with a search for lower electronic states, 2 runs (2 to 26 atoms): 20 to 79 s each on 8 vCPUs (AMD EPYC).", "search for a layer's weakest molecule with the learned potential PET-MAD and D3(BJ) (183 atoms): 89 s on 16 vCPUs (AMD EPYC).", "rev-vdW-DF2 single point, with a search for lower electronic states, 6 runs (108 to 208 atoms): 680 to 876 s each on 16 vCPUs (AMD EPYC).", "optB88-vdW single point, with a search for lower electronic states, 6 runs (108 to 208 atoms): 463 to 843 s each on 16 vCPUs (AMD EPYC, Intel Xeon).", "RPBE single point, with a search for lower electronic states, 6 runs (108 to 208 atoms): 474 to 932 s each on 16 vCPUs (AMD EPYC, Intel Xeon).", "rev-vdW-DF2 single point of a molecule in the DFT code, with a search for lower electronic states, 2 runs (2 to 26 atoms): 18 to 47 s each on 8 vCPUs (AMD EPYC).", "optB88-vdW single point of a molecule in the DFT code, with a search for lower electronic states, 2 runs (2 to 26 atoms): 16 to 48 s each on 8 vCPUs (AMD EPYC, Intel Xeon).", "RPBE single point of a molecule in the DFT code, with a search for lower electronic states, 2 runs (2 to 26 atoms): 9 to 44 s each on 8 vCPUs (AMD EPYC).", "r²SCAN+rVV10 single point, with a search for lower electronic states, 3 runs (108 to 183 atoms): 897 to 992 s each on 32 vCPUs (AMD EPYC, Intel Xeon)."]}